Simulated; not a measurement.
{"formula": "Ca4MgIr", "space_group": "C2/c", "property": "optical response and colour of a metal", "method": {"name": "r²SCAN", "program": "dft", "known_error": "In our tests on 21 metals, its reflectance near 633 nm missed the measured one by 4 percentage points in the median, but by 19 to 28 in copper, TiN and AuAl₂, and in an earlier test by 38 in VN."}, "notes": ["The spectrum is that of independent particles, without local fields or spin–orbit coupling. The free electrons' damping isn't calculated, but taken as 0.1 eV. The transitions between bands are smeared by 0.1 eV, and their lifetimes, which would smooth peaks and dips, are left out.", "A reflectance is a flat surface's at normal incidence, and the colour is that of its mirror reflection in daylight. They and ε are means over polarisations. The film is free-standing and has that mean ε, and the sunlight is AM1.5G. The sphere is far smaller than the wavelength, and a value for a range is a mean over photon energy.", "The lowest plasmon is taken as the first energy at which ε₁ rises through zero with an ε₂ under 2, or under 5 if that zero is sharp. The strongest peak of energy loss can lie far higher. Over 8 eV ε₁ often grazes zero, so the plasmon can be many eV wide, and another zero could have counted. Its energy hasn't been tested against measurement."], "structure": {"cell": {"a": 9.27, "b": 13.665, "c": 6.292, "beta": 109.67}, "sites": [["Ca", "8f", 0.1052, 0.1636, 0.0555], ["Ca", "8f", 0.2302, 0.4237, 0.3677], ["Mg", "4e", 0, 0.625, 0.25], ["Ir", "4e", 0, 0.0004, 0.25]], "relaxed_in": "r²SCAN", "starting_structure": "a calculated one from the Alexandria database"}, "values": {"unscreened_plasma_energy_of_free_electrons_eV": 3.04, "least_unscreened_plasma_energy_over_polarisations_eV": 2.91, "polarisation_of_plasmon_and_onset": "in the direction in which the crystal conducts best", "lowest_plasmon_eV": 9.16, "interband_onset_eV": null, "reflectance_percent": {"450 nm": 46, "550 nm": 57, "633 nm": 65, "650 nm": 66}, "permittivity_at_633_nm": {"ε1": -7.7, "ε2": 7.8}, "interband_ε2": {"0.5 eV": 78, "0.75 eV": 46, "1 eV": 30, "1.25 eV": 19, "1.5 eV": 13, "2 eV": 7.3, "3 eV": 5.1, "5 eV": 3.2}, "plasmonic_quality_−ε1/ε2_at_633_nm": 0.99, "colour_CIELAB": {"L*": 80, "a*": 4, "b*": 11, "C*": 12}, "sunlight_absorbed_by_an_opaque_piece_percent": 35, "daylight_through_a_10_nm_film_percent": 51, "width_of_hyperbolic_range_eV": 0.0, "absorption_of_a_small_sphere_in_water_um2_per_um3": {"400 to 700 nm": 41, "700 to 1350 nm": 6.3}, "mean_interband_ε2_from_800_to_2500_nm": 33}, "ground_state": {"method": "r²SCAN", "program": "dft", "energy_above_hull_meV_per_atom": 37, "magnetic_order": "none"}, "notes_on_the_results": {"notes": ["The free electrons' plasma energy is 3.04 eV (3.2 at 12° from c, 3.0 along b and 2.9 at 32° from a). The plasmon is given for light polarised in the direction in which the crystal conducts best. With the transitions between bands, the lowest plasmon lies at 9.16 eV, where that polarisation's ε₁ rises through zero and ε₂, with the free electrons' part, is 0.79.", "For light polarised in the direction in which the crystal conducts best, the ε₂ of the transitions between bands is already over 1 at 0.3 eV, the lowest energy that is looked at, so no onset is given. A clear window, in which it stays under 1 just above the plasmon, is looked for only where the plasmon lies under 5 eV.", "At 633 nm, depending on the polarisation, the reflectance runs from 63 to 67%, a contrast of 4 points.", "The absorption of a small sphere of it in water has no strong, clear peak between 0.5 and 5 eV, but rises to 110 μm² per μm³ by 5 eV. The sphere's plasmon needs ε₁ near −3.5 and a small ε₂."]}, "run_times": {"this_property": ["r²SCAN single point with independent-particle optics (12 atoms, 200 k-points, 100-point k-mesh for the optics, 220 bands, k·p interpolation between the k-points): 75 s on 16 vCPUs (AMD EPYC)."]}}